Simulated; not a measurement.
{"formula": "TaPd5Al4", "space_group": "P4/mmm", "property": "plasma frequency and Fermi velocity", "method": {"name": "r²SCAN", "program": "The DFT code and BoltzTraP2 26.3.1", "known_error": "In our tests on 28 metals, its plasma frequencies missed the measured ones by 13% in the median and were mostly too high, most of all in the magnets Fe and FeSn, at 1.7 and 2.6 times the measured."}, "notes": ["BoltzTraP2 interpolated the bands from 2277 irreducible k-points. The sums over the Fermi surface are at 300 K, without spin–orbit coupling. The plasma frequency is Drude's, unscreened. All electrons are taken to have one mean free path λ, which isn't calculated. Correlations that make electrons heavier are left out."], "values": {"plasma_frequency_eV": 6.49, "rms_fermi_velocity_1e5_m_per_s": 7.43, "resistivity_times_mean_free_path_1e-16_ohm_m2": 9.04, "lowest_plasma_frequency_eV": 5.5, "highest_plasma_frequency_eV": 6.93, "resistivity_times_mean_free_path_along_best_axis_1e-16_ohm_m2": 7.79, "resistivity_times_mean_free_path_along_worst_axis_1e-16_ohm_m2": 13.3}, "structure": {"cell": {"a": 2.967, "c": 16.533}, "sites": [["Ta", "1a", 0, 0, 0], ["Pd", "1d", 0.5, 0.5, 0.5], ["Pd", "2h", 0.5, 0.5, 0.1181], ["Pd", "2h", 0.5, 0.5, 0.307], ["Al", "2g", 0, 0, 0.2107], ["Al", "2g", 0, 0, 0.4037]], "relaxed_in": "r²SCAN", "starting_structure": "a calculated one from the Alexandria database"}, "ground_state": {"method": "r²SCAN", "program": "dft", "energy_above_hull_meV_per_atom": 61, "magnetic_order": "none"}, "notes_on_the_results": {"notes": ["The plasma frequency is 6.93 eV in the ab plane and 5.50 along c, with a root mean square of 6.49. On their own k-mesh, these sums have 0.43 states per eV and atom at the Fermi level.", "The resistivity times λ is 7.79 × 10⁻¹⁶ Ω m² in the ab plane and 13.3 along c, with a harmonic mean of 9.04."]}, "run_times": {"this_property": ["r²SCAN single point with band energies (10 atoms, 507 k-points, bands at 63 k-points): 14 s on 4 vCPUs (AMD EPYC).", "r²SCAN single point with band energies, 9 runs (10 atoms, 507 k-points): from 10 s (bands at 156 k-points) to 19 s (bands at 1,138 k-points) on 16 vCPUs (AMD EPYC), summing to 2.2 min.", "BoltzTraP2, band interpolation and Boltzmann transport, 5 runs (10 atoms, 7 bands): from 11 s (63 irreducible k-points) to 66 s (2,277 irreducible k-points) on 4 vCPUs (AMD EPYC), summing to 2.2 min.", "Together these used 45 vCPU-minutes."]}}